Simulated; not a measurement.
{"formula": "ZnNiTi(PO4)3", "space_group": "R3c", "property": "plasma frequency and Fermi velocity", "method": {"name": "r²SCAN+U (U = 2.4 eV on Ni and 1.4 eV on Ti)", "program": "The DFT code and BoltzTraP2 26.3.1", "known_error": "In our tests on 28 metals, its plasma frequencies missed the measured ones by 13% in the median and were mostly too high, most of all in the magnets Fe and FeSn, at 1.7 and 2.6 times the measured."}, "notes": ["BoltzTraP2 interpolated the bands from 7952 irreducible k-points. The sums over the Fermi surface are at 300 K, without spin–orbit coupling, averaged over magnetic domains. The plasma frequency is Drude's, unscreened. All electrons are taken to have one mean free path λ, which isn't calculated. Correlations that make electrons heavier are left out.", "These figures depend on the U, and this method can leave a real Mott insulator metallic.", "These are the figures of the magnetic order that is given, and can change much with that order.", "The remaining notes are on the crystal's structure and ground state.", "r²SCAN+U can choose the wrong magnetic order, or give one to a crystal that really has none."], "caution": "Some of these results are doubtful; see the notes after them.", "structure": {"cell": {"a": 8.508, "c": 20.428}, "sites": [["Zn", "6a", 0, 0, -0.0002], ["Ni", "6a", 0, 0, 0.1389], ["Ti", "6a", 0, 0, 0.354], ["P", "18b", 0.0389, 0.3741, 0.4127], ["O", "18b", 0.0058, 0.192, 0.8075], ["O", "18b", 0.0219, 0.1847, 0.4216], ["O", "18b", 0.1325, 0.4697, 0.3504], ["O", "18b", 0.1689, 0.4858, 0.74]], "relaxed_in": "r²SCAN+U (U = 2.4 eV on Ni and 1.4 eV on Ti)", "starting_structure": "a calculated one from the Alexandria database"}, "values": {"plasma_frequency_eV": 0.73, "rms_fermi_velocity_1e5_m_per_s": 1.85, "resistivity_times_mean_free_path_1e-16_ohm_m2": 188, "lowest_plasma_frequency_eV": 0.72, "highest_plasma_frequency_eV": 0.74, "resistivity_times_mean_free_path_along_best_axis_1e-16_ohm_m2": 181, "resistivity_times_mean_free_path_along_worst_axis_1e-16_ohm_m2": 191, "spin_polarisation_of_current_percent": 100}, "ground_state": {"method": "r²SCAN+U", "program": "dft", "energy_above_hull_meV_per_atom": 75, "magnetic_order": "ferromagnetic"}, "notes_on_the_results": {"notes": ["The plasma frequency is 0.72 eV in the ab plane and 0.74 along c, with a root mean square of 0.73.", "The resistivity times λ is 191 × 10⁻¹⁶ Ω m² in the ab plane and 181 along c, with a harmonic mean of 188.", "The mean plasma frequency is 0.73 eV for the majority spin and 0.00 eV for the minority spin, which add in squares. In these sums the two spins have 0.07 and 0.00 states per eV and atom. With one relaxation time, the current's spin polarisation is 100%, in favour of the majority spin.", "In this method it has few carriers, whose number rests on a slight overlap of the bands, so these figures are only rough.", "The remaining notes are on the crystal's structure and ground state.", "A distortion to a lower symmetry shifts atoms by up to 0.02 Å, which is averaged out in the structure that is given.", "The crystal comes out as a metal with its U, which suits insulators: a U favours moments, and an order of charges or orbitals that would open a gap can be missed."]}, "run_times": {"this_property": ["r²SCAN+U single point with band energies, 44 runs (36 atoms, 6×6×6 k-mesh, spin-polarised): from 2.1 min (bands at 57 k-points) to 8.8 min (bands at 346 k-points) on 16 vCPUs, summing to 3.9 h.", "BoltzTraP2, band interpolation and Boltzmann transport, 5 runs (36 atoms, 8 bands): from 3 s (57 irreducible k-points) to 46 s (2,796 irreducible k-points) on 4 vCPUs (AMD EPYC), summing to 60 s.", "BoltzTraP2, band interpolation and Boltzmann transport (36 atoms, 8 bands, 7,952 irreducible k-points): 3.1 min on 32 vCPUs (AMD EPYC).", "Together these used 63 vCPU-hours."]}}